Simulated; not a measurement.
{"formula": "NdIrIn2", "space_group": "Cmcm", "property": "relaxed structure and formation energy", "method": {"name": "r²SCAN", "program": "our DFT code", "known_error": "On compounds of trivalent lanthanides with 4f in the core in our tests, it missed measured volumes by 1.5% and five formation enthalpies by 0.1 eV per atom on average. Its competing phases and elements may have used one too. Put on one zero, their energies agreed within 0.13 meV per atom in nine of ten, but about one magnetic run in fifty ended in another state."}, "notes": ["A learned potential took the relaxation's first steps, and DFT finished it. No distortion of lower symmetry was looked for, except any that an order of spins or orbitals brings, so the crystal may be unstable against one.", "The values with spin–orbit coupling rest on a further run, with no atom moved. All the others leave it out. The coupling's change in the states at the Fermi level is from a coarse mesh of k-points, which in our tests left it up to 0.06 per eV per atom off.", "The hull is built from a list of measured and predicted phases of these elements, in the same method. Most of those were relaxed by a learned potential and then loosely by DFT, which in a few left the potential's cell as it was.", "The states at the Fermi level are averaged over about 0.1 eV.", "The formation energy is relative to double hcp Nd, fcc Ir and tetragonal In.", "Our list of phases has no other structure of this formula, so none was compared.", "Nd is calculated as trivalent, with its 4f electrons held in the core, so their moment and levels are left out. Its PAW file is pslibrary's, regenerated with an added f projector that was set by agreement with VASP.", "Holding 4f in the core leaves false steps in formation energy from one lanthanide to the next. The energy above the hull mostly cancels these steps. A frozen 4f shell overstates the lanthanides' contraction. In our r²SCAN tests against measured cells, insulators' volumes were typically 2% too large with Pr or Nd and 1 to 2% too small with Dy to Tm, against 0.5% too large with Y, La or Lu.", "Its values with spin–orbit coupling are our DFT code's without it, plus the changes that VASP finds in r²SCAN, since our DFT code can't add it with our PAW files that hold 4f electrons in the core."], "structure": {"cell": {"a": 4.402, "b": 10.41, "c": 7.951}, "sites": [["Nd", "4c", 0, 0.0694, 0.25], ["Ir", "4c", 0, 0.7817, 0.25], ["In", "8f", 0, 0.3539, 0.0517]], "relaxed_in": "r²SCAN", "before_relaxation": {"source": "a calculated one from the Materials Project", "space_group": "Cmcm", "cell": {"a": 4.377, "b": 10.42, "c": 8.019}, "sites": [["Nd", "4c", 0, 0.0692, 0.25], ["Ir", "4c", 0, 0.7803, 0.25], ["In", "8f", 0, 0.3541, 0.0511]]}}, "values": {"formation_energy_eV_per_atom": -0.661, "energy_above_hull_meV_per_atom": 0, "band_gap_eV": 0.0, "states_at_fermi_level_per_eV_per_atom": 0.61, "unenhanced_sommerfeld_coefficient_mJ_per_K2_per_mol_of_atoms": 1.43, "density_g_per_cm3": 10.32, "volume_Å3_per_atom": 22.77, "magnetic_order_without_4f_moments": "none", "formation_energy_with_spin_orbit_eV_per_atom": -0.669, "band_gap_with_spin_orbit_eV": 0.0, "states_at_fermi_level_with_spin_orbit_per_eV_per_atom": 0.59, "dimensions_of_bonding": 3, "is_polar": false, "nearest_neighbours_Å": {"Ir–In": 2.78, "Nd–Ir": 2.99}, "neighbours": {"Nd": "3 Ir (1 at 2.99 and 2 at 3.12 Å) and 10 In (4 at 3.35, 2 at 3.36 and 4 at 3.52 Å)", "Ir": "6 In (2 at 2.78 and 4 at 2.81 Å) and 3 Nd (1 at 2.99 and 2 at 3.12 Å)", "In": "3 Ir (1 at 2.78 and 2 at 2.81 Å), 4 In (2 at 3.15 and 2 at 3.19 Å) and 5 Nd (2 at 3.35, 1 at 3.36 and 2 at 3.52 Å)"}, "lowest_mixture_of_other_formulas": [{"formula": "NdIrIn", "space_group": "P-62m", "share_of_atoms": 0.562, "formation_energy_eV_per_atom": -0.751, "structure_is_by_analogy": true}, {"formula": "NdIrIn5", "space_group": "P4/mmm", "share_of_atoms": 0.438, "formation_energy_eV_per_atom": -0.524, "structure_is_by_analogy": true}], "energy_above_that_mixture_meV_per_atom": -9}, "notes_on_the_results": {"notes": ["The relaxed crystal is itself among the listed phases, one from the Materials Project, and the Materials Project or the COD lists a sample in its space group.", "No lower state came from starting with parallel or opposed spins."]}, "run_times": {"relaxation_and_ground_state": ["The learned potential PET-OMat, first guess at the structure, which DFT may not use (8 atoms): 10 s on 4 vCPUs (AMD EPYC).", "Our DFT code, r²SCAN single point, 8 runs (8 atoms): from 10 s (240 k-points, light settings) to 31 s (240 k-points, spin-polarised, light settings) on 4 vCPUs (AMD EPYC), summing to 2.6 min.", "Our DFT code, r²SCAN single point, 4 runs (16 atoms, spin-polarised, light settings): from 14 s to 18 s (both of those: 120 k-points) on 16 vCPUs (AMD EPYC), summing to 66 s.", "Our DFT code, r²SCAN relaxation (8 atoms, 240 k-points, 5 steps): 11 s on 16 vCPUs (AMD EPYC).", "Our DFT code, r²SCAN single point with band energies (8 atoms, 240 k-points, bands at 244 k-points): 13 s on 16 vCPUs (AMD EPYC)."]}}